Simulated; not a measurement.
{"formula": "Ba5PI5", "space_group": "C2/m", "property": "relaxed structure and formation energy", "method": {"name": "r²SCAN+rVV10", "program": "our DFT code"}, "notes": ["A learned potential took the relaxation's first steps, and DFT finished it. No distortion of lower symmetry was looked for, except any that an order of spins or orbitals brings, so the crystal may be unstable against one.", "The values with spin–orbit coupling rest on a further run, with no atom moved. All the others leave it out. In our tests on six compounds, our DFT code and VASP differed by 0.01 eV per atom on average in the coupling's effect on the formation energy.", "The hull is built from a list of measured and predicted phases of these elements, in the same method. Most of those were relaxed by a learned potential and then loosely by DFT, which in a few left the potential's cell as it was.", "The states at the Fermi level are averaged over about 0.1 eV.", "A label such as Ba1 counts that element's sites, in the structure's order.", "The formation energy is relative to bcc Ba, black P (measured enthalpies usually start from red P or else from white P, which lies higher) and solid I₂.", "Our list of phases has no other structure of this formula, so none was compared."], "values": {"formation_energy_eV_per_atom": -1.746, "energy_above_hull_meV_per_atom": 32, "cohesive_energy_eV_per_atom": 3.74, "band_gap_eV": 0.0, "states_at_fermi_level_per_eV_per_atom": 0.44, "unenhanced_sommerfeld_coefficient_mJ_per_K2_per_mol_of_atoms": 1.04, "density_g_per_cm3": 4.7, "volume_Å3_per_atom": 43.47, "magnetic_order": "none", "formation_energy_with_spin_orbit_eV_per_atom": -1.734, "band_gap_with_spin_orbit_eV": 0.0, "states_at_fermi_level_with_spin_orbit_per_eV_per_atom": 0.44, "dimensions_of_bonding": 3, "is_polar": false, "nearest_neighbours_Å": {"Ba–P": 3.1, "Ba–I": 3.43}, "neighbours": {"Ba1": "2 P at 3.42 Å and 4 I (2 at 3.46 and 2 at 3.51 Å) [BaP₂I₄ octahedron, angles 86 to 94°]", "Ba2 and Ba3": "1 P at 3.10 to 3.14 Å and 5 I at 3.43 to 3.67 Å [BaPI₅ octahedron, angles 81 to 97°]", "P": "6 Ba (2 at 3.10, 2 at 3.14 and 2 at 3.42 Å)", "I1": "4 Ba (2 at 3.43 and 2 at 3.50 Å)", "I2": "5 Ba (2 at 3.44, 2 at 3.46 and 1 at 3.55 Å)", "I3": "5 Ba at 3.44 to 3.67 Å"}, "lowest_mixture_of_other_formulas": [{"formula": "Ba3PI2", "space_group": "C2/m", "share_of_atoms": 0.545, "formation_energy_eV_per_atom": -1.688, "structure_is_from": "OQMD"}, {"formula": "BaI2", "space_group": "Pnma", "share_of_atoms": 0.409, "formation_energy_eV_per_atom": -2.096, "structure_is_from": "the Materials Project"}, {"formula": "Ba", "share_of_atoms": 0.045}], "energy_above_that_mixture_meV_per_atom": 32}, "structure": {"cell": {"a": 15.214, "b": 6.831, "c": 9.744, "beta": 109.18}, "sites": [["Ba", "2a", 0, 0, 0], ["Ba", "4i", 0.3434, 0, 0.1451], ["Ba", "4i", 0.3491, 0, 0.6955], ["P", "2b", 0, 0.5, 0], ["I", "2d", 0, 0.5, 0.5], ["I", "4i", 0.1567, 0, 0.81], ["I", "4i", 0.1744, 0, 0.3412]], "relaxed_in": "r²SCAN+rVV10", "before_relaxation": {"source": "a calculated one from the Alexandria database", "space_group": "C2/m", "cell": {"a": 15.535, "b": 6.926, "c": 9.885, "beta": 109.05}, "sites": [["Ba", "2a", 0, 0, 0], ["Ba", "4i", 0.3465, 0, 0.1455], ["Ba", "4i", 0.3506, 0, 0.6988], ["P", "2b", 0, 0.5, 0], ["I", "2d", 0, 0.5, 0.5], ["I", "4i", 0.1607, 0, 0.818], ["I", "4i", 0.1766, 0, 0.3382]]}}, "notes_on_the_results": {"notes": ["Through its 2 P and 4 I, Ba1 shares edges with 10 Ba, and corners with 6 Ba (Ba–P/I–Ba 167 to 180°). Through its 1 P and 5 I, Ba2 shares edges with 10 Ba, and corners with 4 Ba (Ba–P/I–Ba 165 to 180°). Through its 1 P and 5 I, Ba3 shares edges with 9 Ba, and corners with 6 Ba (Ba–P/I–Ba 166 to 180°).", "No lower state came from starting with parallel or opposed spins."], "on_the_method": {"known_error": "On compounds with a large volume per atom in our tests, it missed measured formation enthalpies by 0.06 eV per atom and volumes by 1.7% on average. Its competing phases and elements may have used any of our builds. Put on one zero, their energies agreed within 0.13 meV per atom in nine of ten, but about one magnetic run in fifty ended in another state."}}, "run_times": {"relaxation_and_ground_state": ["The learned potential PET-MAD, first guess at the structure, which DFT may not use (11 atoms): 14 s on 4 vCPUs (AMD EPYC).", "Our DFT code, r²SCAN+rVV10 single point, 3 runs (11 atoms): from 13 s (36 k-points, light settings) to 60 s (30 k-points, spin-polarised) on 4 vCPUs (Intel Xeon), summing to 90 s.", "Our DFT code, r²SCAN+rVV10 single point, 7 runs (spin-polarised, light settings): from 9 s (11 atoms, 36 k-points) to 22 s (22 atoms, 18 k-points) on 16 vCPUs (Intel Xeon), summing to 1.8 min.", "Our DFT code, r²SCAN+rVV10 relaxation, 2 runs (11 atoms): 24 s (200 k-points, 3 steps) and 29 s (100 k-points, 6 steps) on 16 vCPUs (Intel Xeon).", "Our DFT code, r²SCAN+rVV10 single point with band energies (11 atoms, 108 k-points, bands at 139 k-points): 22 s on 16 vCPUs (Intel Xeon).", "Our DFT code, r²SCAN+rVV10 single point with density of states (11 atoms, 36 k-points, 288-point k-mesh for the density of states): 15 s on 16 vCPUs (Intel Xeon).", "Our DFT code, r²SCAN+rVV10+SOC single point with density of states (11 atoms, 36 k-points, 288-point k-mesh for the density of states): 72 s on 16 vCPUs (Intel Xeon).", "Together these used 78 vCPU-minutes."]}}